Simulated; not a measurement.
{"formula": "TiAl3", "space_group": "I4/mmm", "property": "lattice thermal conductivity", "of": {"temperature_K": 300}, "method": {"name": "the phonons' Boltzmann equation with three-phonon, four-phonon and isotope scattering but none by electrons, and wave-like tunnelling between branches, on forces from r²SCAN", "program": "The DFT code, phono3py 4.13 and FourPhonon 1.3, with our own scripts for the force constants", "known_error": "In our test on six metals, against the lattice's part in published calculations that have the electrons' scattering, three came within 15% and three were about 2 to 4 times too high, and four carbides and nitrides that we checked for their high values were 4 to 9 times too high."}, "notes": ["The conductivity is a mean over directions, for the perfect lattice as it is at 0 K, whether or not that survives to this temperature.", "The force constants were fitted to the forces in 96 randomly displaced supercells, without the long-range forces of Born charges, which need a gap.", "In r²SCAN the crystal has no gap, or one of under 0.1 eV. Heat that electrons carry, which is most of a good metal's, is left out, and so is their scattering of phonons. In our test, InAs, InSb and black phosphorus, whose calculated gaps are under 0.1 eV, came within 13% of their measured conductivities. Cu, TiC and θ-TaN came within 15% of the lattice's part in published calculations that have that scattering, but W was 4 times as high. Al was about 2 to 3.5 times as high as published even without it. TiN, HfN, TaC and NbC, which were checked for their high values, were 4 to 9 times as high as published lattice parts.", "The strongest bonds set the cubic forces' share, which says little of a loosely held atom.", "The carriers' medians are weighted by the heat that each mode carries, and that of the free path needn't be the product of the other two. These medians follow whichever modes still carry the heat, so more scattering can raise them.", "The carriers' speed along a direction is only its part that way, and the figures that name no direction are of the mean.", "Branches are counted from the lowest at each wavevector.", "The phonons' mesh has 4,046 wavevectors, and a listed mode's share of the heat is that of all its equivalent wavevectors together. The modes nearest Γ also stand for the longer waves that the mesh misses, so their shares, and those of the lowest frequencies, depend on the mesh. The four-phonon rates are sampled at random, so the lifetime and share of a mode that is scattered mostly that way can be far off.", "Tunnelling between branches is in the conductivity, and is left out of the shares of the heat and of the medians.", "The grains' walls are taken to scatter every phonon. The values by axis within one grain have the bulk crystal's tunnelling.", "An element's sites are numbered in the order in which the structure lists them.", "The heat capacity and the diffusivity too are the vibrations' alone.", "The supercells' electrons are smeared by 0.2 eV, which weakens any anomaly that comes from the Fermi surface.", "Wavevectors q are in the reciprocal axes of the conventional cell."], "caution": "The crystal's structure or ground state is in some doubt; see the notes after the results.", "structure": {"cell": {"a": 3.824, "c": 8.562}, "sites": [["Ti", "2a", 0, 0, 0], ["Al", "2b", 0, 0, 0.5], ["Al", "4d", 0, 0.5, 0.25]], "relaxed_in": "r²SCAN", "starting_structure": "a calculated one from the Materials Project"}, "values": {"conductivity_W_per_m_K": 40, "conductivity_by_axis_W_per_m_K": {"a": 49, "b": 49, "c": 21}, "isotopically_pure_conductivity_W_per_m_K": 42, "conductivity_in_100_nm_grains_W_per_m_K": 27, "conductivity_by_axis_within_one_100_nm_grain_W_per_m_K": {"a": 34, "b": 34, "c": 14}, "frequency_below_which_heat_is_carried_in_100_nm_grains_cm-1": {"50%": 222, "90%": 301}, "percent_of_heat_by_the_lowest_three_branches_in_100_nm_grains": 46, "lattice_thermal_diffusivity_mm2_per_s": 17, "isochoric_heat_capacity_MJ_per_m3_K": 2.31, "heat_carriers": {"median_free_path_nm": 39, "median_speed_km_per_s": 3.8, "median_lifetime_ps": 10, "percent_of_heat_capacity_that_carries_half_the_heat": 8.0}, "heat_carriers_along_the_best_direction": {"median_speed_km_per_s": 2.8, "median_lifetime_ps": 10, "percent_of_heat_capacity_that_carries_half_the_heat": 5.8}, "heat_carriers_along_the_worst_direction": {"median_speed_km_per_s": 3.2, "median_lifetime_ps": 9.1, "percent_of_heat_capacity_that_carries_half_the_heat": 1.8}, "frequency_below_which_heat_is_carried_cm-1": {"50%": 210, "90%": 291}, "percent_of_heat_by_frequency_cm-1": {"0 to 50": 7, "50 to 100": 9, "100 to 150": 13, "150 to 200": 17, "200 to 250": 27, "250 to 300": 20, "300 to 350": 7, "over 350": 1}, "percent_of_heat_by_branch": {"1": 12, "2": 17, "3": 23, "4": 10, "5": 13, "6": 7, "7 to 12": 18}, "modes_that_carry_the_most_heat": [{"branch": 3, "at": "q = (1/17, 0, 0)", "equivalent_wavevectors": 4, "frequency_cm-1": 40, "speed_km_per_s": 7.7, "lifetime_ps": 93, "percent_of_heat": 1.7}, {"branch": 3, "at": "q = (0, 0, 1/7)", "equivalent_wavevectors": 2, "frequency_cm-1": 46, "speed_km_per_s": 8.2, "lifetime_ps": 92, "percent_of_heat": 1.1}, {"branch": 1, "at": "q = (1/17, 0, 1/7)", "equivalent_wavevectors": 8, "frequency_cm-1": 38, "speed_km_per_s": 4.9, "lifetime_ps": 78, "percent_of_heat": 1.0}, {"branch": 3, "at": "q = (1/17, 0, 1/7)", "equivalent_wavevectors": 8, "frequency_cm-1": 63, "speed_km_per_s": 8.2, "lifetime_ps": 25, "percent_of_heat": 0.9}, {"branch": 3, "at": "q = (2/17, 1/17, 1/7)", "equivalent_wavevectors": 16, "frequency_cm-1": 110, "speed_km_per_s": 8.3, "lifetime_ps": 12, "percent_of_heat": 0.7}, {"branch": 2, "at": "q = (1/17, 0, 1/7)", "equivalent_wavevectors": 8, "frequency_cm-1": 45, "speed_km_per_s": 5.9, "lifetime_ps": 32, "percent_of_heat": 0.6}, {"branch": 1, "at": "q = (1/17, 0, 0)", "equivalent_wavevectors": 4, "frequency_cm-1": 28, "speed_km_per_s": 5.4, "lifetime_ps": 65, "percent_of_heat": 0.6}, {"branch": 3, "at": "q = (1/17, 1/17, 0)", "equivalent_wavevectors": 4, "frequency_cm-1": 67, "speed_km_per_s": 9.1, "lifetime_ps": 26, "percent_of_heat": 0.6}], "heat_capacity_weighted_anharmonic_linewidth_percent_of_frequency": 0.45, "cubic_forces_at_classical_thermal_displacements_percent_of_harmonic": 13, "four_phonon_percent_of_heat_carrying_phonons_scattering": 18, "tunnelling_percent_of_conductivity": 1}, "measured": ["Measured: thermal conductivity 33.5 W/(m K)."], "ground_state": {"method": "r²SCAN", "program": "dft", "energy_above_hull_meV_per_atom": 9, "magnetic_order": "none"}, "notes_on_the_results": {"notes": ["The conductivity would be 29% higher without four-phonon scattering, and 5% lower in the relaxation-time approximation.", "Our own correction for the longest sound waves, which phono3py's mesh samples poorly, gives 4% of the conductivity.", "By the fitted force constants, the lowest optical mode at Γ is 206 cm⁻¹, moving the atoms mostly along c, with 67% of its kinetic energy on Al (67% on Al1) and 33% on Ti; and the lowest mode of the waves that double the cell, at q = (1/2, 0, 1/2), is 166 cm⁻¹, moving the atoms mostly along c, with 100% of its kinetic energy on Al (72% on Al1 and 28% on Al2).", "A separate calculation of its harmonic spectrum, by frozen waves, found no imaginary mode at its own wavevectors.", "The remaining notes are on the crystal's structure and ground state.", "The crystal lies 9 meV per atom above another structure of this formula, in space group I4/mmm too but with its atoms arranged differently."]}, "run_times": {"this_property": ["Drawing of randomly displaced supercells: 1 s on 4 vCPUs (AMD EPYC).", "r²SCAN single point, 98 runs: from 5 s (20 atoms, 60 k-points) to 27 s (32 atoms, 100 k-points) on 16 vCPUs (AMD EPYC), summing to 16 min.", "r²SCAN single point, 2 runs (16 atoms, 75 k-points): 15 s each on 4 vCPUs (AMD EPYC).", "phono3py and FourPhonon, phonon Boltzmann transport with three-phonon scattering and randomly sampled four-phonon processes, after a fit of force constants to given forces (4 atoms, 4,046 three-phonon q-points): 3.6 min on 16 vCPUs (Intel Xeon).", "Together these used 5.4 vCPU-hours."]}}